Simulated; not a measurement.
{"formula": "Sr2Co2O5", "space_group": "Ima2", "property": "the elastic constants, and the bulk, shear and Young's moduli", "method": {"name": "small strains, starting from the crystal as relaxed in vdW-DF3-opt2", "program": "VASP 6.6.1", "run_in": "vdW-DF3-opt2", "as_run": ["VASP strained the relaxed crystal, in vdW-DF3-opt2."], "in_general": "The cell is strained slightly along each independent direction, its atoms are relaxed, and the elastic constants are read from the stresses, in the ground state's own method and magnetic order. The moduli are Hill's means for a dense polycrystal at 0 K. They say how a perfect crystal gives at first, and nothing of when it yields or breaks. Our DFT code, VASP or ABINIT gives the forces and stresses, and our own scripts fit the constants to them. Outside our DFT code they also relax the atoms, and they correct VASP's stress for its cutoff.", "caveats": ["The ground state's runs didn't search the filling of the open d or f shell, so a state of lower energy, perhaps with a gap, may have been missed."]}, "notes": ["VASP strained the relaxed crystal, in vdW-DF3-opt2."], "caution": "Some of these results are doubtful; see the notes after them.", "structure": {"cell": {"a": 16.187, "b": 5.378, "c": 5.315}, "sites": [["Sr", "8c", 0.1102, 0.0074, 0], ["Co", "4a", 0, 0, 0.4973], ["Co", "4b", 0.25, 0.5645, 0.0381], ["O", "4b", 0.25, 0.6076, 0.3964], ["O", "8c", 0.0032, 0.7487, 0.2491], ["O", "8c", 0.1421, 0.0219, 0.4901]], "relaxed_in": "vdW-DF3-opt2", "starting_structure": "a measured one from the Crystallography Open Database"}, "values": {"bulk_modulus_in_GPa": 111, "shear_modulus_in_GPa": 50, "Young's_modulus_in_GPa": 131}, "notes_on_the_results": {"notes": ["Elastic constants in GPa (atoms relaxed under strains of about 2%, x along a and y in the plane of a and b): C₁₁ = 162, C₁₂ = 92.9, C₁₃ = 85.7, C₂₂ = 174, C₂₃ = 57.1, C₃₃ = 192, C₄₄ = 46.6, C₅₅ = 57.6, C₆₆ = 55.2.", "A polycrystal, by Hill's mean: bulk modulus 111 GPa, shear modulus 50.1 GPa, Young's modulus 131 GPa, Poisson's ratio 0.30.", "The constants are rough, as the moments change abruptly under strain.", "A strain moves atoms by up to 0.07 Å, so a constant may depend on the strain's size."], "on_the_method": {"caveats": ["The constants are rough, as the moments change abruptly under strain."]}}, "run_times": {"this_calculation": ["The learned potential PET-OMat, finite-difference Hessian to precondition DFT's relaxation, 7 runs (18 atoms): 14 to 16 s each on 4 vCPUs (AMD EPYC), summing to 1.8 min.", "VASP, vdW-DF3-opt2 relaxation in a fixed cell for the elastic constants, 7 runs (18 atoms, 11×11×11 k-mesh, spin-polarised): from 52 min (2 steps) to 6.4 h (7 steps) on 32 vCPUs, summing to 34 h.", "VASP, vdW-DF3-opt2 single point for the elastic constants (18 atoms, 11×11×11 k-mesh, spin-polarised): 28 min on 32 vCPUs (AMD EPYC).", "Together these used 1112 vCPU-hours."]}}